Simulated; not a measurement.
{"formula": "Ca2(SO3)(SO4)", "space_group": "P-1", "property": "orbital make-up of the electronic states", "method": {"name": "r²SCAN, with Löwdin's projections of the states", "program": "our DFT code", "known_error": "In our tests on 61 crystals, our DFT code and VASP agreed within 0.05 eV on a centre and 1 point on a share nine times in ten, but another choice of orbitals often changes a share by 10 to 60% of itself, and typically moves a centre by 0.1 eV, or by 0.3 for an early metal's d and 0.7 for a metal's p."}, "notes": ["Our DFT code projects the states on free atoms' orbitals, made orthogonal by Löwdin's method, and our own script averages over energy, so counts and shares are approximate.", "A shell's centre is the mean energy of the middle 80% of its filled states, over all its element's atoms, and its marks are the means around their 10% and 90% points. Its count includes its share of the bonds, so a formally empty shell has one too.", "What a shell has below the lowest energy that is counted, as in the 2s bands of N, O and F, is left out, so its count can be short.", "Energies are from the valence-band top, and states are counted down to −12 eV. A shell may have gaps between its marks, so its centre is a mean and needn't be a level. Weight in a distant band can pull a mark far out, and the centre too.", "The shares of the highest filled and the lowest empty state are means over any states that are degenerate with them. Those within 0.3 eV can differ, since a flatter band nearby can outweigh that state.", "The rest of the states lies in shells that aren't named, such as most elements' outer s, or in no orbital, as between the atoms. Most metals' empty p shells aren't projected on, so their neighbours' counts and shares take in part of that weight.", "The empty d shell of Ca is projected on for the shares, and not for the counts.", "The d shell of Ca is wide enough to take in part of the neighbours' states, so its weight in the filled states can be too high.", "The remaining notes are on the crystal's structure and ground state.", "The gap in r²SCAN is typically 20 to 30% too narrow, by our tests."], "structure": {"cell": {"a": 5.209, "b": 6.384, "c": 9.373, "alpha": 106.23, "beta": 96.15, "gamma": 102.79}, "sites": [["Ca", "2i", 0.16, 0.283, 0.4859], ["Ca", "2i", 0.1777, 0.2733, 0.9515], ["S", "2i", 0.3313, 0.773, 0.8159], ["S", "2i", 0.3492, 0.7367, 0.3063], ["O", "2i", 0.1266, 0.8808, 0.897], ["O", "2i", 0.1614, 0.6211, 0.6618], ["O", "2i", 0.181, 0.6123, 0.1568], ["O", "2i", 0.2103, 0.9045, 0.3854], ["O", "2i", 0.3786, 0.5841, 0.3972], ["O", "2i", 0.3948, 0.6117, 0.8994], ["O", "2i", 0.3761, 0.1563, 0.7067]], "relaxed_in": "r²SCAN", "starting_structure": "a calculated one from the Alexandria database"}, "values": {"filled_shells": {"S 3p": {"electrons_per_atom": 1.6, "centre_eV": -6.15, "lower_mark_eV": -7.8, "upper_mark_eV": -1.0}, "O 2p": {"electrons_per_atom": 5.0, "centre_eV": -3.89, "lower_mark_eV": -7.8, "upper_mark_eV": -1.5}}, "shares_within_0.3_eV_of_the_valence_band_top_percent": {"O 2p": 57, "S 3p": 21, "Ca 3d": 3, "the rest": 19}, "shares_within_0.3_eV_of_the_conduction_band_bottom_percent": {"Ca 3d": 53, "S 3p": 16, "O 2p": 8, "the rest": 22}, "shares_of_the_highest_filled_state_percent": {"O 2p": 58, "S 3p": 21, "Ca 3d": 4, "the rest": 18}, "shares_of_the_lowest_empty_state_percent": {"Ca 3d": 51, "S 3p": 21, "O 2p": 8, "the rest": 20}}, "ground_state": {"method": "r²SCAN", "program": "our DFT code", "energy_above_hull_meV_per_atom": 96, "magnetic_order": "none"}, "run_times": {"this_property": ["Our DFT code, r²SCAN single point with density of states, 2 runs (22 atoms, 75 k-points, 770-point k-mesh for the density of states): 51 to 62 s each on 16 vCPUs (AMD EPYC).", "Of these, the runs added for the analysis of the shells (methods run: r²SCAN) used 14 vCPU-minutes.", "Of these, the runs added for the analysis of the band edges (methods run: r²SCAN) used 17 vCPU-minutes.", "A calculation may also rest on runs that weren't added for it."]}}